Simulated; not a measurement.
{"subject": "A step of wet etching: the Si–Si bond of Si(OH)₃–SiH₂PH₂, attacked in water by HO₂⁻, as an oxidant, with 3 further water molecules", "context": "The cluster is a free molecule that stands for one site of phosphorus-doped silicon, with no lattice to hold it. The etchant is met in the SC-1 clean. Clusters and etchants are crossed systematically, so this needn't be a workable etch, and one step's rate isn't a film's etch rate.", "cluster_smiles": "O[Si:1](O)(O)[SiH2:2]P", "etchant_smiles": "[O-:3][OH:4]", "numbered_atoms": "1 is the centre, 2 leaves it, and 3 or an atom like it attacks, and parts from 4. Protons on N, O, S and halogens are free to move, so the names are of the starting forms.", "total_charge": -1, "method": {"search": "A learned potential (OrbMol-v2), with a correction for the solvent that we fitted to DFT, searched at random for the complexes, intermediates and saddles, with protons passing directly or by way of the other molecules. It kept only paths on which the named etchant breaks the named bond, though a water may bind the centre too, and which leave the cluster's other bonds whole. So an attack by another of the molecules, on another bond or on a capping group may be faster. Most of that search ran on a quicker network that we taught to copy the potential, which then refined the lowest. All structures are closed shells, so no path by way of radicals, or of the solid's own electrons and holes, was searched.", "structures_and_vibrations": "B3LYP-D4 in PySCF, in a C-PCM continuum of water with SMD's radii (but at least 2 Å for metals), then converged the lowest candidates, followed each saddle downhill to both its ends by relaxations in short steps, and gave the vibrations, by differences of its forces. Its basis is def2-SVP on H to F, and def2-TZVP on heavier atoms without the main groups' f functions, with diffuse functions on N, chalcogens and halogens. Every structure, vibration and energy here is from DFT or beyond. ", "energies": "Final energies are single points by PySCF, in the def2-TZVPD basis with density fitting, in SMD's continuum of water at 25 °C, with SMD18's radii for Br and I and at least 2 Å for each metal. Elements past Kr have def2's scalar-relativistic core potentials, and there is no other relativity, no spin–orbit coupling and no counterpoise correction. The second continuum is C-PCM, with 1.2 times the van der Waals radii (1.32 Å for H, and at least 2.4 Å for metals) and no surface tensions. The values in a vacuum are on the same structures. There most ions with two or more negative charges don't bind their last electrons, which only the basis holds in. CCSD(T) is a composite estimate of its basis limit in a vacuum, with ωB97M-V's solvation energy added: Hartree–Fock in quadruple zeta, MP2's correlation extrapolated from triple and quadruple zeta (both by PySCF), and Psi4's DLPNO-CCSD(T) less its local MP2 in triple zeta, with its normal cut-offs, but for a tight one on pairs and looser ones on triples. The bases are jun-cc-pV(n+d)Z for H, B to F and Al to Cl, cc-pwCVnZ for the d block, and aug-cc-pwCVnZ less its highest diffuse shell for the heavier p block, with core potentials from Cu on. The d block's outer cores and the heavier p block's d shells are correlated, and other cores are frozen. On 14 small reactions of ours, the local approximation was 0.014 eV (0.6% of their mean size) from canonical CCSD(T) on average, and at most 0.04 eV (3%), and bound every complex a little too weakly.", "charges_and_bond_orders": "Charges, Wiberg's bond orders (both in intrinsic atomic orbitals) and frontier levels are ωB97M-V's in SMD. Atoms are numbered by their lines in that point's own structure, and angles are in degrees.", "free_energies": "A free energy adds to each method's energy the zero-point and thermal terms of a rigid rotor and harmonic oscillator, with Grimme's free-rotor entropy for soft modes, at 1 mol/L. Each state is the lowest arrangement that was found for it, with no symmetry number or entropy of conformers, so values are for one bond. Changes of conformer and of hydrogen bonds, the moves of protons away from an intermediate's centre or within the reactants' and products' complexes, and a metal's uptake of water are all taken to be fast.", "barriers_and_rates": "The barrier is the largest rise in free energy along the path, from the separate reactants, their complex, or any intermediate that is reached before that rise's top. B3LYP-D4, with estimated thermal terms, judges which minima off the path are so reached. But where such a minimum seemed deep enough to raise the barrier, and its way in lay within about 30 kJ/mol of that top, ωB97M-V at 25 °C settles it for all methods. Every method's barrier is along the path that is lowest by ωB97M-V, which needn't be its own lowest. Rates are Eyring's, with no tunnelling or recrossing. The continuum is that of pure water at 25 °C at every temperature, which is a rough stand-in for a hot or concentrated bath, and its own entropy is counted in the energy. Bringing molecules together costs a gas's entropy here, so a barrier from the separate reactants probably grows too fast with temperature, by roughly 15 kJ/mol in 100 K, and these rates give no reliable activation energy."}, "known_errors": "These calculations missed their check against measurements, in every method. On 31 measured rates of molecules in water, ωB97M-V's barriers are 13 kJ/mol (17%) off on average, which is over a hundredfold in rate. It orders 49 of 53 clearly different pairs of molecules' rates rightly, but its differences are about as far off as the measured ones are large. Against 19 etch rates of Si, Ge and their compounds, each taken as one site's barrier, it's 27 kJ/mol (30%) off, and orders only 16 of 21 clear pairs rightly, so it doesn't predict selectivities. Its 22 activation energies are 30 kJ/mol (51%) too low on average. No molecule tested an oxidation, fluoride's attack on Si, or any bond of Si or Ge but Si–O, and nothing tested HfO₂, ZrO₂, a low-k film or any III–V compound but AlN. For Si–Si and Si–H bonds, ωB97M-V's barriers are 4 kJ/mol (5%) off on average against five etch rates of silicon, in baths with no oxidant. In our oxidations by peroxides, ωB97M-V is on average 14 kJ/mol (about 12% of the barrier) above CCSD(T) at 100 highest saddles whose O–O is over 1.7 Å, by up to 49, but on average level with it at 292 shorter ones. So a barrier with a long O–O is probably too high, and its choice between two mechanisms with unlike O–O lengths is unreliable. The products' complex is the lowest oxidised form that was found, which may lie further steps beyond the last saddle. In our own tests, three new searches in place of the one, with an earlier and less thorough way of following them up, moved 102 barriers by 4 kJ/mol (6%) on average, 13 of them by over 10, and by at most 26. Converging and vibrating the structures again in a triple-zeta basis on every atom moved 21 smaller cases' barriers by 1.2 kJ/mol (1.4%) on average, and by at most 4. The forces leave out the grid's response. Adding it, on a finer grid, moved 34 structures' free energies by 0.3 kJ/mol on average (0.4% of a typical barrier), and by at most 3.", "separate_reactants": {"about": "The zero of every level is the cluster alone at 1 mol/L, and the etchant together with its waters at 1 mol/L, each in the continuum. The etchant's waters are arranged as in a further search, for forms with fewer hydrogen bonds, whose softer vibrations lower the free energy. ", "cluster": {"centre": "Si2", "centre's_charge": 1.57, "centre's_neighbours": [{"atoms": "Si2–Si5", "group": "SiH₂(P), which leaves", "length_ang": 2.34, "bond_order": 0.87, "charge": 0.27}, {"atoms": "Si2–O1", "group": "OH", "length_ang": 1.652, "bond_order": 0.73, "charge": -0.92, "hydrogen_bonds_accepted": 0, "angle_from_the_leaving_atom": 110}, {"atoms": "Si2–O3", "group": "OH", "length_ang": 1.649, "bond_order": 0.74, "charge": -0.91, "hydrogen_bonds_accepted": 0, "angle_from_the_leaving_atom": 111}, {"atoms": "Si2–O4", "group": "OH", "length_ang": 1.644, "bond_order": 0.75, "charge": -0.91, "hydrogen_bonds_accepted": 0, "angle_from_the_leaving_atom": 116}], "highest_filled_eV": -9.053, "lowest_empty_eV": 0.71}, "etchant_with_its_waters": {"molecules": "HO₂⁻ + 3 H₂O", "highest_filled_eV": -8.871, "imaginary_modes_counted_as_real_per_cm": ["54i"]}}, "mechanism": "oxidation in several steps", "lowest_path_found": [{"point": "the reactants' complex", "molecules": "Si₂H₆PO₃⁻ + H₂O₂ + 3 H₂O", "free_energy_at_25_C_kJ_per_mol": {"ωB97M-V": -3.6, "PBE0-D3(BJ)": -7.7, "r²SCAN-D4": -10.5, "LC-ωPBE-D3(BJ)": -0.8, "CCSD(T)": -2.9, "ωB97M-V in C-PCM": -7.5}, "energy_without_thermal_terms_by_ωB97M-V_kJ_per_mol": -85.2, "centre": "Si2", "centre's_charge": 1.54, "centre's_neighbours": [{"atoms": "Si2–Si5", "group": "SiH₂(P), which leaves", "length_ang": 2.35, "bond_order": 0.84, "charge": 0.23}, {"atoms": "Si2–O1", "group": "OH", "length_ang": 1.661, "bond_order": 0.72, "charge": -0.94, "hydrogen_bonds_accepted": 0, "angle_from_the_leaving_atom": 111}, {"atoms": "Si2–O3", "group": "OH", "length_ang": 1.669, "bond_order": 0.7, "charge": -0.92, "hydrogen_bonds_accepted": 0, "angle_from_the_leaving_atom": 108}, {"atoms": "Si2–O4", "group": "O", "length_ang": 1.602, "bond_order": 0.91, "charge": -1.04, "hydrogen_bonds_accepted": 3, "angle_from_the_leaving_atom": 110}]}, {"point": "saddle 1", "what": "Between the two ends of its descents, Si2–O7 forms.", "unstable_mode_per_cm": "91i", "that_mode_mostly_changes": ["Si2–O7"], "free_energy_at_25_C_kJ_per_mol": {"ωB97M-V": 32.9, "PBE0-D3(BJ)": 34.4, "r²SCAN-D4": 30.1, "LC-ωPBE-D3(BJ)": 40.3, "CCSD(T)": 38.0, "ωB97M-V in C-PCM": 21.9}, "energy_without_thermal_terms_by_ωB97M-V_kJ_per_mol": -50.0, "centre": "Si2", "centre's_charge": 1.53, "centre's_neighbours": [{"atoms": "Si2–Si5", "group": "SiH₂(P), which leaves", "length_ang": 2.331, "bond_order": 0.87, "charge": 0.29}, {"atoms": "Si2–O1", "group": "OH", "length_ang": 1.681, "bond_order": 0.69, "charge": -0.94, "hydrogen_bonds_accepted": 0, "angle_from_the_leaving_atom": 101}, {"atoms": "Si2–O3", "group": "OH", "length_ang": 1.669, "bond_order": 0.71, "charge": -0.93, "hydrogen_bonds_accepted": 0, "angle_from_the_leaving_atom": 117}, {"atoms": "Si2–O4", "group": "OH", "length_ang": 1.656, "bond_order": 0.74, "charge": -0.94, "hydrogen_bonds_accepted": 0, "angle_from_the_leaving_atom": 117}, {"atoms": "Si2–O7", "group": "O(O)", "length_ang": 2.414, "bond_order": 0.18, "charge": -0.59, "hydrogen_bonds_accepted": 1, "angle_from_the_leaving_atom": 76}]}, {"point": "intermediate 1", "what": "an adduct", "molecules": "Si₂H₈PO₅⁻ + 3 H₂O", "free_energy_at_25_C_kJ_per_mol": {"ωB97M-V": 12.8, "PBE0-D3(BJ)": 18.3, "r²SCAN-D4": 10.2, "LC-ωPBE-D3(BJ)": 24.3, "CCSD(T)": 15.3, "ωB97M-V in C-PCM": 4.2}, "energy_without_thermal_terms_by_ωB97M-V_kJ_per_mol": -75.0, "centre": "Si2", "centre's_charge": 1.52, "centre's_neighbours": [{"atoms": "Si2–Si5", "group": "SiH₂(P), which leaves", "length_ang": 2.377, "bond_order": 0.8, "charge": 0.26}, {"atoms": "Si2–O1", "group": "OH", "length_ang": 1.706, "bond_order": 0.64, "charge": -0.89, "hydrogen_bonds_accepted": 1, "angle_from_the_leaving_atom": 117}, {"atoms": "Si2–O3", "group": "OH", "length_ang": 1.745, "bond_order": 0.59, "charge": -0.96, "hydrogen_bonds_accepted": 0, "angle_from_the_leaving_atom": 88}, {"atoms": "Si2–O4", "group": "OH", "length_ang": 1.689, "bond_order": 0.69, "charge": -0.93, "hydrogen_bonds_accepted": 0, "angle_from_the_leaving_atom": 129}, {"atoms": "Si2–O7", "group": "O(O)", "length_ang": 1.843, "bond_order": 0.49, "charge": -0.55, "hydrogen_bonds_accepted": 1, "angle_from_the_leaving_atom": 83}]}, {"point": "saddle 2", "what": "Between the two ends of its descents, Si5–O7 forms, Si2–Si5 breaks, O7–O8 breaks and H20 moves from O3 to O8.", "unstable_mode_per_cm": "466i", "that_mode_mostly_changes": ["O7–O8", "Si5–O7"], "free_energy_at_25_C_kJ_per_mol": {"ωB97M-V": 40.0, "PBE0-D3(BJ)": 34.2, "r²SCAN-D4": 2.9, "LC-ωPBE-D3(BJ)": 68.7, "CCSD(T)": 29.5, "ωB97M-V in C-PCM": 27.8}, "energy_without_thermal_terms_by_ωB97M-V_kJ_per_mol": -39.8, "centre": "Si2", "centre's_charge": 1.62, "centre's_neighbours": [{"atoms": "Si2–Si5", "group": "SiH₂(P), which leaves", "length_ang": 2.477, "bond_order": 0.6, "charge": 0.3}, {"atoms": "Si2–O1", "group": "OH", "length_ang": 1.703, "bond_order": 0.65, "charge": -0.93, "hydrogen_bonds_accepted": 0, "angle_from_the_leaving_atom": 88}, {"atoms": "Si2–O3", "group": "OH", "length_ang": 1.711, "bond_order": 0.64, "charge": -0.9, "hydrogen_bonds_accepted": 1, "angle_from_the_leaving_atom": 146}, {"atoms": "Si2–O4", "group": "OH", "length_ang": 1.682, "bond_order": 0.66, "charge": -0.91, "hydrogen_bonds_accepted": 1, "angle_from_the_leaving_atom": 106}, {"atoms": "Si2–O7", "group": "O(O)", "length_ang": 1.719, "bond_order": 0.64, "charge": -0.6, "hydrogen_bonds_accepted": 0, "angle_from_the_leaving_atom": 69}], "other_changing_bonds": [{"atoms": "Si5–O7", "length_ang": 2.458, "bond_order": 0.19}, {"atoms": "O7–O8", "length_ang": 1.655, "bond_order": 0.77}]}, {"point": "the products' complex", "molecules": "Si₂H₆PO₄⁻ + 4 H₂O", "free_energy_at_25_C_kJ_per_mol": {"ωB97M-V": -547.9, "PBE0-D3(BJ)": -526.5, "r²SCAN-D4": -542.2, "LC-ωPBE-D3(BJ)": -533.8, "CCSD(T)": -554.2, "ωB97M-V in C-PCM": -553.9}, "energy_without_thermal_terms_by_ωB97M-V_kJ_per_mol": -634.1, "centre": "Si2", "centre's_charge": 1.87, "centre's_neighbours": [{"atoms": "Si2–Si5", "group": "SiH₂(O)(P), which leaves", "length_ang": 3.093, "bond_order": 0, "charge": 1.0}, {"atoms": "Si2–O1", "group": "O(Si)", "length_ang": 1.67, "bond_order": 0.64, "charge": -1.03, "hydrogen_bonds_accepted": 0}, {"atoms": "Si2–O3", "group": "OH", "length_ang": 1.65, "bond_order": 0.73, "charge": -0.95, "hydrogen_bonds_accepted": 0}, {"atoms": "Si2–O4", "group": "OH", "length_ang": 1.648, "bond_order": 0.73, "charge": -0.95, "hydrogen_bonds_accepted": 0}, {"atoms": "Si2–O8", "group": "O", "length_ang": 1.59, "bond_order": 0.94, "charge": -1.09, "hydrogen_bonds_accepted": 2}]}], "barrier": {"at_25_C_kJ_per_mol": {"ωB97M-V": 43.6, "PBE0-D3(BJ)": 42.0, "r²SCAN-D4": 40.6, "LC-ωPBE-D3(BJ)": 69.4, "CCSD(T)": 41.0, "ωB97M-V in C-PCM": 35.3}, "range_over_the_methods_kJ_per_mol": 34.1, "that_range_as_percent_of_ωB97M-V's_barrier": 78, "by_ωB97M-V_it_runs": "from the reactants' complex to saddle 2", "its_parts_by_ωB97M-V_kJ_per_mol": {"energy_in_a_vacuum": 23.6, "the_continuum": 21.9, "zero_point_energy": -4.0, "thermal_enthalpy": -1.2, "minus_T_times_entropy": 3.3}, "the_same_rise_by_the_structures'_B3LYP-D4_kJ_per_mol": 42.9}, "rates": [{"celsius": 25, "barrier_by_ωB97M-V_kJ_per_mol": 43.6, "log10_of_the_rate_per_second_with_1_mol_per_L_of_etchant": {"ωB97M-V": 5.2, "PBE0-D3(BJ)": 5.4, "r²SCAN-D4": 5.7, "LC-ωPBE-D3(BJ)": 0.6, "CCSD(T)": 5.6, "ωB97M-V in C-PCM": 6.6}, "log10_of_the_dilute_rate_constant_from_the_separate_reactants_by_ωB97M-V_L_per_mol_s": 5.8}, {"celsius": 80, "barrier_by_ωB97M-V_kJ_per_mol": 52.3, "log10_of_the_rate_per_second_with_1_mol_per_L_of_etchant": {"ωB97M-V": 5.1, "PBE0-D3(BJ)": 5.9, "r²SCAN-D4": 6.5, "LC-ωPBE-D3(BJ)": 0.9, "CCSD(T)": 5.4, "ωB97M-V in C-PCM": 6.9}}], "net_reaction": {"about": "That bond's reaction with the neutral reagent, between separate molecules in the continuum with no explicit water, each at 1 mol/L but for water, which is pure. The path's own products may differ from these, as by taking up water. Against eight measured equilibria, ωB97M-V's net reactions are 28 kJ/mol (109%) too favourable for the four in which HF replaces a borate's OH, and 6 (47%) off on average for the rest.", "smiles": "OO + O[Si](O)(O)[SiH2]P >> O + O[Si](O)(O)O[SiH2]P", "free_energy_at_25_C_kJ_per_mol": {"ωB97M-V": -550.4, "PBE0-D3(BJ)": -523.4, "r²SCAN-D4": -538.7, "LC-ωPBE-D3(BJ)": -539.2, "CCSD(T)": -559.4, "ωB97M-V in C-PCM": -552.2}, "energy_without_thermal_terms_by_ωB97M-V_kJ_per_mol": -567.1}, "other_saddles_or_held_points": {"about": "These are the structures' own B3LYP-D4 energies, with no thermal terms, above the reactants' complex. None is on the paths above.", "list": [{"between": ["the reactants' complex", "an intermediate with the bond whole"], "is_a_saddle": true, "energy_kJ_per_mol": 44.0, "changing_bonds_ang": ["Si–O 2.58", "O–H 1.31", "O–H 1.13"]}, {"between": ["intermediate 1", "an intermediate with the bond whole"], "is_a_saddle": true, "energy_kJ_per_mol": 62.8, "changing_bonds_ang": ["Si–O 2.64", "Si–O 2.71"]}, {"between": ["the products' complex", "an intermediate with the bond whole"], "is_a_saddle": true, "energy_kJ_per_mol": 64.9, "changing_bonds_ang": ["Si–Si 2.46", "Si–O 2.40", "O–O 1.65"]}]}, "starts_in_the_search": 8496, "series": ["Si(OH)₃ bound to a substituted Si, in which what changes is the group that leaves", "Si(OH)₃–SiH₂PH₂ with each etchant"], "structures_ang": {"the separate cluster": ["O -0.393 1.979 -0.287", "Si -0.224 0.755 0.810", "O 1.249 0.777 1.551", "O -1.218 1.119 2.068", "Si -0.586 -1.304 -0.241", "P 0.922 -1.603 -1.924", "H -0.029 1.864 -1.179", "H 2.030 0.522 1.036", "H -2.163 1.239 1.892", "H -0.431 -2.432 0.715", "H -1.947 -1.375 -0.836", "H 0.741 -0.302 -2.471", "H 2.048 -1.238 -1.135"], "the reactants' complex": ["O 1.685 1.843 -0.976", "Si 0.948 0.367 -1.166", "O 1.339 0.002 -2.746", "O -0.625 0.445 -0.874", "Si 1.958 -1.253 0.205", "P 0.988 -3.310 -0.006", "O -1.371 2.809 -0.059", "O -0.150 3.187 0.617", "O -1.580 -0.348 1.474", "O -0.328 1.655 2.796", "O -2.082 -1.497 -2.034", "H 1.182 2.442 -0.376", "H 1.068 -0.869 -3.074", "H -1.136 1.892 -0.430", "H 3.406 -1.448 -0.095", "H 1.861 -0.910 1.652", "H 0.887 -3.265 -1.424", "H -0.338 -2.845 0.214", "H -0.206 2.679 1.480", "H -1.305 -1.263 1.633", "H -1.213 -0.113 0.571", "H -0.927 2.004 3.473", "H -0.799 0.870 2.409", "H -1.708 -2.306 -1.656", "H -1.552 -0.767 -1.611"], "saddle 1": ["O 1.370 -2.329 2.955", "Si 1.041 -1.685 1.438", "O 2.451 -2.042 0.620", "O -0.273 -2.577 0.968", "Si 0.671 0.554 1.967", "P -1.561 0.978 1.795", "O 0.629 -0.658 -0.707", "O -0.407 -1.415 -1.410", "O -1.080 2.366 -2.838", "O 1.321 1.284 -2.252", "O -2.428 0.417 -1.450", "H 1.500 -3.289 3.002", "H 2.357 -1.725 -0.296", "H -0.557 -2.339 0.050", "H 1.132 0.907 3.343", "H 1.363 1.487 1.040", "H -1.954 0.157 2.885", "H -1.576 2.192 2.533", "H -1.166 -0.774 -1.447", "H -0.165 2.019 -2.654", "H -1.109 3.240 -2.420", "H 1.065 0.493 -1.655", "H 1.762 0.896 -3.022", "H -2.006 1.169 -1.936", "H -2.379 0.675 -0.509"], "intermediate 1": ["O -1.163 -1.100 0.161", "Si -1.626 0.484 -0.274", "O -2.906 0.002 -1.359", "O -2.702 1.182 0.826", "Si -0.537 1.469 -2.143", "P 0.567 -0.074 -3.425", "O -0.180 1.167 0.642", "O -0.263 1.154 2.109", "O 0.206 -1.503 2.462", "O 2.434 0.613 0.228", "O 2.868 -1.655 1.670", "H -1.726 -1.782 -0.231", "H -3.694 -0.353 -0.921", "H -2.240 1.461 1.635", "H -1.501 2.116 -3.082", "H 0.500 2.503 -1.861", "H -0.467 -1.050 -3.399", "H 1.287 -0.652 -2.344", "H -0.038 0.211 2.340", "H -0.274 -1.540 1.599", "H 1.156 -1.631 2.231", "H 2.558 0.432 -0.715", "H 1.463 0.805 0.331", "H 2.784 -0.820 1.139", "H 3.490 -1.439 2.381"], "saddle 2": ["O 0.600 -0.642 1.717", "Si 0.410 0.093 0.193", "O -0.812 1.157 0.743", "O -0.358 -1.060 -0.761", "Si 2.841 -0.237 -0.152", "P 4.178 1.151 1.081", "O 1.019 1.184 -0.988", "O -0.070 2.236 -1.657", "O -3.014 -0.035 1.775", "O -2.345 -2.411 0.585", "O -1.188 0.062 -3.096", "H -0.125 -0.482 2.341", "H -3.814 0.365 1.403", "H -2.258 0.479 1.386", "H 3.203 -1.601 0.361", "H 3.426 -0.199 -1.523", "H 3.588 2.364 0.633", "H 3.400 1.081 2.269", "H -1.029 -1.615 -0.293", "H -0.979 1.824 0.049", "H -0.473 1.612 -2.303", "H -2.003 -3.002 1.272", "H -2.665 -1.609 1.072", "H -0.909 -0.451 -2.295", "H -0.623 -0.265 -3.812"], "the products' complex": ["O 0.474 -0.361 -1.507", "Si 1.128 -0.648 0.002", "O 1.694 -2.199 -0.027", "O 2.515 0.236 0.112", "Si -0.902 0.264 -2.145", "P -1.261 2.456 -1.713", "O -1.998 -1.963 1.139", "O 0.048 -0.347 1.130", "O -0.009 1.984 2.273", "O 1.966 2.879 0.628", "O -0.447 -3.935 0.062", "H 2.389 1.204 0.264", "H 0.988 -2.890 -0.024", "H -2.630 -1.616 0.492", "H -0.818 0.113 -3.618", "H -2.095 -0.471 -1.648", "H -1.064 2.338 -0.312", "H 0.072 2.860 -1.996", "H -1.235 -1.294 1.144", "H 0.302 1.866 3.183", "H 0.000 1.055 1.862", "H 1.520 3.236 -0.156", "H 1.230 2.663 1.260", "H -1.103 -3.282 0.422", "H -0.765 -4.148 -0.828"]}, "run_times": ["search by a learned potential (OrbMol-v2) plus a model of solvation (25 atoms): 855 s on 32 vCPUs (AMD EPYC).", "convergence of saddles, with the descents to their ends, by B3LYP-D4 in C-PCM water, in PySCF, 5 runs (25 atoms): 584 to 1,158 s each on 8 vCPUs (AMD EPYC, Intel Xeon).", "relaxation of the lowest candidates by B3LYP-D4 in C-PCM water, in PySCF, 3 runs (25 atoms): 357 to 519 s each on 8 vCPUs (AMD EPYC, Intel Xeon).", "vibrations by B3LYP-D4 in C-PCM water, in PySCF, 7 runs (13 to 25 atoms): 103 to 1,006 s each on 16 vCPUs (AMD EPYC, Intel Xeon).", "def2-TZVPD single points in PySCF, in four functionals in SMD water, and in ωB97M-V also in C-PCM and a vacuum, 13 runs (3 to 25 atoms): 18 to 1,452 s each on 4 vCPUs (AMD EPYC, Intel Xeon).", "search by a learned potential (OrbMol-v2) plus a model of solvation, 3 runs (12 to 14 atoms): 84 to 329 s each on 16 vCPUs (AMD EPYC).", "relaxation of the lowest candidates by B3LYP-D4 in C-PCM water, in PySCF, 5 runs (3 to 14 atoms): 17 to 266 s each on 4 vCPUs (AMD EPYC, Intel Xeon).", "vibrations by B3LYP-D4 in C-PCM water, in PySCF, 3 runs (3 to 12 atoms): 7 to 170 s each on 4 vCPUs (AMD EPYC).", "search by a learned potential (OrbMol-v2) plus a model of solvation, 2 runs (3 to 4 atoms): 10 to 60 s each on 4 vCPUs (AMD EPYC)."]}